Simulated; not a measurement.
{"formula": "W2CoRh", "space_group": "I4/mmm", "property": "Bader charges", "method": {"name": "r²SCAN, with Bader's analysis of the density", "program": "our DFT code", "known_error": "In our tests on over 100 crystals, our DFT code's and VASP's mean charges of an element differed by 0.01 e in the median, and by about 0.3 e at most, in perchlorates, where our DFT code's match a calculation with all the electrons."}, "notes": ["A Bader charge is not an oxidation state: in a salt it's usually smaller, and in an alloy it also counts how the atoms share the space.", "Our own script averages the atoms' charges, and gives any maximum of the density on a bond between two like atoms of a non-metal or metalloid to those atoms.", "Electrons between the atoms, as in an electride, count as an atom's unless the density has a maximum there.", "The values leave out spin–orbit coupling.", "The remaining notes are on the crystal's structure and ground state.", "r²SCAN puts the magnetic metals Cr, Fe and Co too low in energy beside many of their compounds, so one that has been made can seem unstable, most of all where that element is among its competing phases.", "r²SCAN can give a metal moments that are too large, or that the real one lacks, and can choose the wrong order."], "values": {"mean_charges_e": {"W": 0.55, "Co": -0.23, "Rh": -0.87}, "mean_basin_volumes_Å3": {"W": 14.2, "Co": 11.5, "Rh": 15.6}}, "structure": {"cell": {"a": 3.807, "c": 7.661}, "sites": [["W", "4d", 0, 0.5, 0.25], ["Co", "2a", 0, 0, 0], ["Rh", "2b", 0, 0, 0.5]], "relaxed_in": "r²SCAN", "starting_structure": "a calculated one from the Alexandria database"}, "ground_state": {"method": "r²SCAN", "program": "our DFT code", "energy_above_hull_meV_per_atom": 140, "magnetic_order": "antiferromagnetic"}, "run_times": {"this_property": ["Our DFT code, r²SCAN single point with Bader charges, 2 runs (8 atoms, 1,944 k-points, spin-polarised): 30 to 59 s each on 16 vCPUs (Intel Xeon)."]}}